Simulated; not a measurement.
{"property": "hyperfine couplings of a paramagnetic defect, as ESR and ENDOR would see them", "host": "silicon", "formula": "Si", "defect": "an interstitial As", "symbol": "As_i", "charge": 0, "spin_S": "1/2", "method": "Every coupling is calculated by DFT, and not measured, in the plane-wave PAW program VASP 6.6.1 (a patched build), with the tensors as in Szász, Hornos, Marsman and Gali (Phys. Rev. B 88, 075202). Each is under its method's name: the screened hybrid HSE06; DD-PBE0, an unscreened hybrid with a share of 1/ε∞ = 0.089 of exact exchange (with ε∞ from HSE06 in our DFT code); the meta-GGA r²SCAN; or the GGA PBEsol. With less exact exchange a trapped carrier tends to spread further. The cell has 216 sites, on r²SCAN's lattice from our DFT code, with the Γ point alone, a cutoff of 280 eV and the PAW files As_GW and Si_GW. The starting structure and the spin came from an earlier search over sites, shapes and spins, in r²SCAN and HSE06 in our DFT code. HSE06 relaxed it at that spin, aiming at forces under 0.05 eV/Å. Each method was then made self-consistent at that one structure and spin, from HSE06's orbitals. To show the one k-point's error, which is probably smaller in the hybrids, PBEsol was also run on a 2×2×2 Monkhorst–Pack mesh. It leaves out the frozen core's polarisation at As and Si. The calculation is scalar-relativistic, with no spin–orbit coupling, and so has no g shift and no orbital term. It has no vibrations either. Nuclear spins, moments and abundances are from EasySpin's table, after Stone (IAEA INDC(NDS)-0658 and 0650).", "lab_check": "For nuclei other than transition-metal guests' own, the method passed its check against 73 measured couplings of 45 centres: HSE06's median error in a coupling's size was 7%, with 65 within 30%. DD-PBE0's was 7%, r²SCAN's 10% and PBEsol's 19%. HSE06's median error in 16 measured quadrupole couplings' sizes was 8%, and 58 of 71 centres had the point group of their source's model. Signs weren't checked, and many of the measured values were read from abstracts or from others' tables. Another 8 measured centres have no finished calculation.", "known_error": "In tests in HSE06 on a few centres, the largest coupling of the atom with the most spin changed by up to 7% in a cell twice as large (5 centres, in SiC, AlN, Si₃N₄ and HfO₂), by up to 3% with a higher cutoff and finer grids (9 centres), and by under 1% when relaxed further (10). In the first two of those tests, weaker couplings changed by up to 11% and 6%. All of those were at the Γ point. For five more centres in smaller cells of InGaZnO₄, In₂O₃ and ZnO, three of them at a mean-value point, the higher cutoff and finer grids changed none by over 4%. In narrower gaps the spin reaches further, and the errors are larger: for Se⁺ in Si, in PBEsol, 512 sites on a mesh changed the nearest Si's coupling by about 20%, and a weaker one by over a factor of two. Each PAW file was tested on a few small radicals or free ions, against all-electron X2C in PySCF in the same functional, with the coupling's operator by our own code. Each isotope below has VASP's error in a for the worst test with s-like spin, and for the worst with pure p or d spin, whose a comes from polarisation alone, where there was such a test. Those errors are percentages of the all-electron HSE06 value, and a positive one lies on the side away from zero. With p or d spin, much of r²SCAN's and PBEsol's difference from HSE06 in a is this error in the core's treatment, so b and the atoms' spins compare the functionals more fairly. The field gradients weren't tested in that way. Quadrupole couplings of B, Zn, Ga, Ge and In may be somewhat off. Searching 47 defects again, with three times the random moves, found a state that was over 0.1 eV lower at 5 of their 154 stable charges (3%), all in oxides.", "definitions": "Couplings are for H = S·A·I, with the state's whole spin S, and include the sign of the isotope's magnetic moment. The isotropic part a is the contact term. The axial part b is half of the dipolar principal value of largest size, so an axial tensor has a + 2b along its axis and a − b across it. At g = 2, 28.0 MHz splits a line by 1 mT. Vzz is the electric field gradient's principal value of largest size, and η is |Vxx − Vyy|/|Vzz|. In the methods other than HSE06, b and Vzz are from the principal values whose axes lie nearest to HSE06's. An atom's spin is the net spin, in electrons, of all the space that is nearer to it than to any other atom, so a vacancy's is shared among its neighbours. The parts by angular momentum are those within its PAW sphere, which misses much of a diffuse orbital and can take in some of a neighbour's. Places are in Å from the defect's middle. They and the axes are in the Cartesian frame of the primitive cell below. A small v is a vacancy.", "structure_in_HSE06": {"in_words": "One As lies between the sites, with 5 Si at 2.27 to 2.83 Å. Of the host's other atoms, these have drawn apart: Si–Si from 2.36 to 3.87 Å.", "atoms_as_element_x_y_z_spin": ["As 0.00 0.00 0.00 0.43", "Si -1.59 1.62 0.07 0.06", "Si 0.69 -0.68 -2.06 0.01", "Si 1.90 -1.89 -0.43 0.02", "Si -2.55 -0.27 1.14 0.03", "Si 0.28 2.57 1.15 0.03", "Si -1.02 -1.66 2.34 0.02", "Si 1.67 1.04 2.34 0.02", "Si 0.37 -3.04 0.98 0.01", "Si 3.05 -0.35 0.98 0.01"]}, "spin_on_all_atoms_by_element": {"HSE06": {"As": 0.43, "Si": 0.57}, "DD-PBE0": {"As": 0.38, "Si": 0.62}, "r²SCAN": {"As": 0.4, "Si": 0.6}, "PBEsol": {"As": 0.29, "Si": 0.71}, "PBEsol on the mesh": {"As": 0.34, "Si": 0.66}}, "isotopes": {"⁷⁵As": {"I": "3/2", "γ/2π_MHz/T": 7.315, "Q_barn": 0.314, "natural_abundance_percent": 100.0, "tests_on_radicals": {"with s-like spin": {"all_electron_a_in_HSE06_MHz": 1127, "VASP's_error_percent": {"HSE06": 2, "r²SCAN": -3, "PBEsol": 3}}, "with pure p spin": {"all_electron_a_in_HSE06_MHz": -25.0, "VASP's_error_percent": {"HSE06": 43, "r²SCAN": 218, "PBEsol": -30}}, "VASP's_error_in_b_in_HSE06_percent": 1}}, "²⁹Si": {"I": "1/2", "γ/2π_MHz/T": -8.465, "natural_abundance_percent": 4.6832, "tests_on_radicals": {"with s-like spin": {"all_electron_a_in_HSE06_MHz": -416, "VASP's_error_percent": {"HSE06": 1, "r²SCAN": -5, "PBEsol": 2}}, "with pure p spin": {"all_electron_a_in_HSE06_MHz": -145, "VASP's_error_percent": {"HSE06": 3, "r²SCAN": -15, "PBEsol": 8}}, "VASP's_error_in_b_in_HSE06_percent": -1}}}, "about_the_shells": "No symmetry was imposed on the runs. The approximate point group has those of the crystal's operations that keep the nearby atoms within 0.07 Å (0.2 Å in a flexible network, if its bonds match), and the main spins and their couplings within 15%, in HSE06 or on a mesh if one was run. Spins and tensors are averaged over it, since the supercell and its k-point often have less symmetry than the defect. Where they split like nuclei by more than that, the group found is too low. A shell is the nuclei of one element that lie about as far from the defect's middle and whose principal values match within about 5% of the largest, by symmetry or by chance. Its values are their mean, and its place, neighbours and axis are those of one of them. Only the defect's own atoms, those with the most spin and the most strongly coupled are given, and none that lies nearly as close to the defect's image in the next cell. The values are for one frozen structure, whose spin can be gathered on fewer atoms than ESR finds. A real centre that hops or tunnels between like distortions shows their average, and one on another of the host's sites may differ.", "approximate_point_group": "Cs", "shells": [{"nucleus": "⁷⁵As", "count": 1, "role": "the defect's own and the one with the most spin in HSE06", "place_Å": "0.00 0.00 0.00", "neighbours": "3 Si at 2.27 to 2.71 Å", "spin_on_each_atom": {"HSE06": 0.43, "DD-PBE0": 0.378, "r²SCAN": 0.403, "PBEsol": 0.292, "PBEsol on the mesh": 0.336}, "spin_in_its_sphere_in_HSE06": {"s": 0.005, "p": 0.224, "d": 0.002}, "isotropic_a_MHz": {"HSE06": 11.0, "DD-PBE0": -8.59, "r²SCAN": 3.73, "PBEsol": 9.92}, "axial_b_MHz": {"HSE06": 150, "DD-PBE0": 133, "r²SCAN": 144, "PBEsol": 102, "PBEsol on the mesh": 119}, "principal_values_in_HSE06_MHz": [311, -141, -136], "axis_of_b_in_HSE06": "0.71 0.71 0.00", "quadrupole_coupling_eQVzz/h_MHz": {"HSE06": 120, "DD-PBE0": 114, "r²SCAN": 110, "PBEsol": 103, "PBEsol on the mesh": 107}, "η_in_HSE06": 0.89}, {"nucleus": "²⁹Si", "count": 2, "place_Å": "-1.02 -1.66 2.34", "from_the_nearest_atom_with_the_most_spin_Å": 3.04, "neighbours": "4 Si at 2.36 to 2.39 Å", "spin_on_each_atom": {"HSE06": 0.02, "DD-PBE0": 0.021, "r²SCAN": 0.021, "PBEsol": 0.021, "PBEsol on the mesh": 0.022}, "spin_in_its_sphere_in_HSE06": {"s": 0.007, "p": 0.004, "d": 0.001}, "isotropic_a_MHz": {"HSE06": -62.4, "DD-PBE0": -64.1, "r²SCAN": -66.6, "PBEsol": -63.0, "PBEsol on the mesh": -67.0}, "axial_b_MHz": {"HSE06": -1.32, "DD-PBE0": -1.32, "r²SCAN": -1.34, "PBEsol": -1.28, "PBEsol on the mesh": -1.31}, "principal_values_in_HSE06_MHz": [-65.0, -61.5, -60.6], "axis_of_b_in_HSE06": "0.44 -0.29 0.85"}, {"nucleus": "²⁹Si", "count": 2, "place_Å": "-3.86 1.08 2.49", "from_the_nearest_atom_with_the_most_spin_Å": 4.72, "neighbours": "4 Si at 2.32 to 2.36 Å", "spin_on_each_atom": {"HSE06": 0.037, "DD-PBE0": 0.036, "r²SCAN": 0.039, "PBEsol": 0.032, "PBEsol on the mesh": 0.035}, "spin_in_its_sphere_in_HSE06": {"s": 0.005, "p": 0.013}, "isotropic_a_MHz": {"HSE06": -45.6, "DD-PBE0": -44.3, "r²SCAN": -48.1, "PBEsol": -40.5, "PBEsol on the mesh": -41.6}, "axial_b_MHz": {"HSE06": -4.37, "DD-PBE0": -4.16, "r²SCAN": -4.43, "PBEsol": -3.58, "PBEsol on the mesh": -4.12}, "principal_values_in_HSE06_MHz": [-54.4, -41.6, -40.9], "axis_of_b_in_HSE06": "0.59 -0.57 -0.58"}, {"nucleus": "²⁹Si", "count": 2, "place_Å": "-1.03 -1.77 -3.16", "from_the_nearest_atom_with_the_most_spin_Å": 3.77, "neighbours": "4 Si at 2.31 to 2.36 Å", "spin_on_each_atom": {"HSE06": 0.019, "DD-PBE0": 0.019, "r²SCAN": 0.02, "PBEsol": 0.017, "PBEsol on the mesh": 0.02}, "spin_in_its_sphere_in_HSE06": {"s": 0.004, "p": 0.006}, "isotropic_a_MHz": {"HSE06": -36.4, "DD-PBE0": -37.2, "r²SCAN": -38.8, "PBEsol": -37.2, "PBEsol on the mesh": -34.9}, "axial_b_MHz": {"HSE06": -2.05, "DD-PBE0": -1.89, "r²SCAN": -2.01, "PBEsol": -1.39, "PBEsol on the mesh": -2.08}, "principal_values_in_HSE06_MHz": [-40.5, -34.6, -34.2], "axis_of_b_in_HSE06": "0.54 0.44 0.72"}, {"nucleus": "²⁹Si", "count": 2, "place_Å": "0.28 2.57 1.15", "from_the_nearest_atom_with_the_most_spin_Å": 2.83, "neighbours": "4 Si at 2.31 to 2.38 Å", "spin_on_each_atom": {"HSE06": 0.03, "DD-PBE0": 0.031, "r²SCAN": 0.026, "PBEsol": 0.031, "PBEsol on the mesh": 0.034}, "spin_in_its_sphere_in_HSE06": {"s": 0.003, "d": 0.006}, "isotropic_a_MHz": {"HSE06": -25.3, "DD-PBE0": -23.7, "r²SCAN": -26.4, "PBEsol": -19.5, "PBEsol on the mesh": -23.4}, "axial_b_MHz": {"HSE06": -1.48, "DD-PBE0": -1.46, "r²SCAN": -1.39, "PBEsol": -1.5, "PBEsol on the mesh": -1.55}, "principal_values_in_HSE06_MHz": [-28.2, -25.1, -22.5]}, {"nucleus": "²⁹Si", "count": 1, "place_Å": "-1.59 1.62 0.06", "from_the_nearest_atom_with_the_most_spin_Å": 2.27, "neighbours": "1 As at 2.27 Å and 3 Si at 2.28 to 2.37 Å", "spin_on_each_atom": {"HSE06": 0.063, "DD-PBE0": 0.064, "r²SCAN": 0.065, "PBEsol": 0.062, "PBEsol on the mesh": 0.066}, "spin_in_its_sphere_in_HSE06": {"p": 0.025, "d": 0.002}, "isotropic_a_MHz": {"HSE06": 3.86, "DD-PBE0": 2.18, "r²SCAN": -6.96, "PBEsol": -2.56, "PBEsol on the mesh": -2.69}, "axial_b_MHz": {"HSE06": -10.5, "DD-PBE0": -9.96, "r²SCAN": -10.7, "PBEsol": -8.86, "PBEsol on the mesh": -9.58}, "principal_values_in_HSE06_MHz": [-17.1, 16.1, 12.6], "axis_of_b_in_HSE06": "0.71 0.71 0.00"}, {"nucleus": "²⁹Si", "count": 2, "place_Å": "1.70 -4.41 2.37", "from_the_nearest_atom_with_the_most_spin_Å": 5.29, "neighbours": "4 Si at 2.36 Å", "spin_on_each_atom": {"HSE06": 0.009, "DD-PBE0": 0.009, "r²SCAN": 0.01, "PBEsol": 0.009, "PBEsol on the mesh": 0.009}, "spin_in_its_sphere_in_HSE06": {"s": 0.002, "p": 0.003}, "isotropic_a_MHz": {"HSE06": -14.9, "DD-PBE0": -15.6, "r²SCAN": -16.2, "PBEsol": -15.6, "PBEsol on the mesh": -13.4}, "axial_b_MHz": {"HSE06": -1.02, "DD-PBE0": -0.94, "r²SCAN": -1.02, "PBEsol": -0.76, "PBEsol on the mesh": -0.94}, "principal_values_in_HSE06_MHz": [-17.0, -14.0, -13.8], "axis_of_b_in_HSE06": "0.61 -0.59 0.52"}, {"nucleus": "²⁹Si", "count": 1, "place_Å": "0.69 -0.68 -2.06", "from_the_nearest_atom_with_the_most_spin_Å": 2.27, "neighbours": "1 As at 2.27 Å and 3 Si at 2.31 to 2.36 Å", "spin_on_each_atom": {"HSE06": 0.013, "DD-PBE0": 0.015, "r²SCAN": 0.011, "PBEsol": 0.016, "PBEsol on the mesh": 0.018}, "spin_in_its_sphere_in_HSE06": {"s": -0.002, "p": -0.007, "d": 0.006}, "isotropic_a_MHz": {"HSE06": 13.6, "DD-PBE0": 10.3, "r²SCAN": 10.5, "PBEsol": 6.23, "PBEsol on the mesh": 6.83}, "axial_b_MHz": {"HSE06": 0.83, "DD-PBE0": 0.68, "r²SCAN": 0.88, "PBEsol": 0.48, "PBEsol on the mesh": 0.56}, "principal_values_in_HSE06_MHz": [15.2, 13.4, 12.1], "axis_of_b_in_HSE06": "0.63 -0.63 -0.45"}], "agreement_between_methods": {"about": "Each is against HSE06. The overlap is 1 − Σ|s − s′|/Σ(|s| + |s′|) over all atoms, and is 1 where their spins are the same. The counts and the mean are over the shells above that have a principal value of 5 MHz or more in HSE06, and the mean is of the changes' sizes, in the principal value whose axis lies nearest to that of HSE06's largest.", "DD-PBE0": {"overlap_of_the_atoms'_spins": 0.95, "shells_with_the_same_sign_of_a": "7 of 8", "same_strongest_shell": true, "mean_change_in_the_largest_principal_value_percent": 8}, "r²SCAN": {"overlap_of_the_atoms'_spins": 0.96, "shells_with_the_same_sign_of_a": "7 of 8", "same_strongest_shell": true, "mean_change_in_the_largest_principal_value_percent": 15}, "PBEsol": {"overlap_of_the_atoms'_spins": 0.84, "shells_with_the_same_sign_of_a": "7 of 8", "same_strongest_shell": true, "mean_change_in_the_largest_principal_value_percent": 17}}, "host_crystal": {"space_group": "Fd-3m", "primitive_cell_Å": ["0.0000 2.7221 -2.7221", "-2.7221 -2.7221 0.0000", "0.0000 2.7221 2.7221"], "supercell_matrix": [[-3, -6, -3], [-3, 0, 3], [-3, 0, -3]], "nearest_image_Å": 16.3}, "run_times": ["a rough start in PBEsol or PBEsol+U, an HSE06 relaxation, and the couplings in HSE06 and then in the three other methods, and in PBEsol on a mesh, in VASP (217 atoms): 3,561 s on 32 vCPUs (Intel Xeon)."]}